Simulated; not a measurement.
{"material": "amorphous SiO₂/largely crystalline HfO₂ with an oxide layer of 75% In and 25% Ca", "family": "dipole layers between amorphous silica and largely crystalline hafnia", "design": {"dopant": "Ca", "codopant": "In", "share": 75}, "added_cations_1e14_per_cm2": {"Ca": 1.81, "In": 5.44}, "method": "Learned potentials made this structure. NEP89 quenched the two films, and PET-MAD relaxed them, and then, with every mass set to 25 u, melted the middle of the stack at 5000 K, held it at 3200 K for 4.5 ps, cooled it to 1400 K in 9 ps and then to 100 K, and relaxed it. r²SCAN at 500 eV (PAW, Γ point, dipole correction) then relaxed it for up to 12 steps, towards 0.12 eV/Å. Atoms tagged 0 stayed where the potentials put them, and those tagged 2 moved as one body. The undoped stacks' and crystalline oxides' values were calculated beforehand in the DFT code, with the same PAW files. A threshold shift is the vacuum step of a blank, which is the same stack with a layer of HfO₂, less this stack's.", "check_against_measurements": "This method missed its check: for six elements, differences between mean shifts were 0.32 V off, where 0.25 was allowed and predicting no change gives 0.44. That supports a large change's direction, and not its size. The other quantities are unchecked. No measured shift was compared for Ca. No measured shift was compared for In.", "limits": "There is no silicon channel, gate metal or fixed charge, and the layer was put at the interface by hand. The potentials have no explicit long-range electrostatics. PET-MAD's energies favour large dipoles more than r²SCAN's do, so it probably exaggerates differences between layers. The slab's free faces can set its gap. The melt's height is fixed by an assumed volume for each oxide, which the added thickness mostly repeats.", "note": "This is one small glass. Its step scatters from glass to glass by 0.6 to 1.2 V, depending on the layer, so only the mean of many is a prediction. A state's shares are as the DFT code divides it among the atoms, and another division would give other shares.", "zero_of_the_shifts": "The blank only adds HfO₂ to HfO₂, which should shift nothing, yet its vacuum step lies 0.26 ± 0.05 V from that of the stack with no layer, for an unknown cause. So the zero of these shifts is unsure by about that much, and those from the blank were mostly more negative than the measured ones.", "threshold_shift_of_all_cells_V": {"mean": -0.485, "standard_error": 0.079, "cells": 127, "mean_from_the_stack_with_no_layer": -0.219}, "r2SCAN": {"vacuum_step_hafnia_less_silica_eV": -0.772, "slab_gap_eV": 2.82, "highest_filled_state_shares": {"O": 0.96, "Si": 0.0, "Hf": 0.04, "In": 0.0, "Ca": 0.0}, "lowest_empty_state_shares": {"O": 0.56, "Si": 0.04, "Hf": 0.05, "In": 0.33, "Ca": 0.02}, "threshold_shift_V": -0.651, "largest_force_left_eV_per_angstrom": 0.076, "dopants": {"Ca": {"effective_coordination_number": 4.27, "oxygen_bond_angstrom": 2.33, "share_of_its_oxygens_on_Si": 0.67, "share_of_its_oxygens_on_Hf": 0.56}, "In": {"effective_coordination_number": 4.51, "oxygen_bond_angstrom": 2.121, "share_of_its_oxygens_on_Si": 0.46, "share_of_its_oxygens_on_Hf": 0.62}}, "Si_O_Si_bridges": 40, "oxygens_on_one_Si": 16, "O_O_bonds": 0}, "structure_from_the_learned_potentials": {"cell_angstrom": [10.5, 10.5, 29.0], "elements": "O O Si O O O O O O Si Si O Si Si Si O O O Si O O O Si O O O Si Si O O Si O O O Si O Si O O Si O O O O O Si O Si O Si Si O O Si Si Si O O O O O Si O O O O Si Si O O O O Hf Hf O Hf O O Hf O Hf O O Hf Hf O Hf O Hf O O O O O O Hf O O O O O Hf O Hf O O Hf Hf O O Hf O O O O O O O O O Hf O O O O Hf O O Hf Hf Hf O O Hf O Hf Hf O O O O O Hf O O In O O In O O In In Ca O O In O Ca O O In O", "tags": "1000010001111101010001000001111010010001110111011001110010010001001010101112121211112221212222111111221111212121222121221211221211112222222211221111111111111111111", "positions_angstrom": [[5.616, 4.609, 10.222], [2.27, 1.735, 8.456], [4.449, 5.534, 6.258], [8.019, 7.15, 5.266], [8.524, 3.012, 6.49], [0.395, 4.636, 10.603], [5.318, 6.712, 5.517], [0.569, 9.319, 8.706], [6.514, 10.289, 7.756], [2.746, 0.773, 9.716], [3.604, 5.66, 11.819], [5.739, 8.614, 9.789], [1.101, 2.214, 14.446], [0.28, 1.054, 11.628], [6.81, 8.898, 8.573], [10.362, 1.06, 17.758], [5.598, 1.404, 5.893], [8.326, 9.047, 9.217], [6.651, 0.181, 6.158], [6.735, 7.722, 7.464], [9.37, 0.597, 7.909], [2.634, 2.342, 14.947], [8.494, 4.187, 7.603], [1.124, 5.967, 8.381], [9.398, 8.479, 6.957], [2.342, 7.92, 7.235], [1.857, 1.486, 6.868], [9.691, 3.639, 10.239], [3.829, 1.564, 10.716], [3.884, 4.019, 12.043], [0.699, 0.35, 16.562], [7.057, 4.287, 8.303], [0.534, 4.34, 17.628], [2.818, 5.676, 6.164], [5.484, 4.293, 8.648], [5.869, 7.442, 15.079], [4.62, 2.615, 6.391], [8.17, 0.663, 5.721], [8.886, 5.684, 7.187], [5.221, 8.27, 11.32], [9.728, 10.365, 11.997], [6.549, 8.545, 12.247], [1.88, 10.378, 6.636], [4.938, 6.648, 11.608], [9.914, 2.162, 10.815], [1.146, 5.964, 10.013], [4.791, 5.529, 7.854], [4.862, 6.387, 15.831], [4.814, 1.961, 13.414], [1.972, 9.331, 7.87], [1.638, 6.504, 6.915], [8.274, 4.198, 10.838], [0.33, 3.604, 14.837], [6.745, 4.084, 11.304], [9.27, 1.555, 6.586], [6.573, 7.714, 5.844], [0.414, 7.264, 10.563], [0.367, 1.914, 6.309], [4.869, 4.063, 5.658], [6.178, 2.56, 11.472], [4.868, 2.918, 7.992], [9.285, 6.987, 6.304], [3.149, 9.836, 8.862], [6.653, 4.792, 12.79], [9.59, 3.572, 8.631], [6.321, 9.27, 5.371], [4.537, 2.489, 11.885], [9.541, 9.507, 8.213], [1.494, 0.476, 10.707], [3.066, 2.214, 6.071], [2.701, 5.832, 10.487], [0.346, 6.641, 5.913], [4.901, 6.284, 19.2], [8.464, 0.917, 19.007], [8.358, 7.785, 16.7], [3.156, 0.622, 22.197], [7.868, 0.152, 17.349], [8.405, 9.713, 21.718], [5.109, 9.824, 19.312], [6.654, 7.308, 23.732], [1.49, 1.1, 19.143], [8.283, 5.298, 17.763], [10.316, 6.052, 20.119], [8.088, 7.185, 18.63], [10.155, 5.869, 22.208], [3.151, 4.495, 23.682], [8.408, 3.204, 23.305], [0.839, 8.443, 13.761], [4.906, 8.456, 23.302], [10.232, 0.826, 20.137], [1.406, 6.985, 21.916], [4.904, 1.74, 21.911], [4.906, 6.987, 21.914], [3.153, 9.745, 23.665], [1.712, 9.552, 18.981], [9.637, 4.626, 16.271], [3.2, 9.614, 15.325], [7.886, 2.694, 18.528], [4.83, 10.452, 17.488], [1.538, 6.955, 18.48], [10.154, 7.307, 23.731], [3.155, 5.868, 22.208], [2.85, 6.282, 13.124], [1.314, 5.016, 19.297], [8.269, 9.443, 14.798], [0.314, 0.964, 15.135], [6.654, 5.872, 22.205], [6.9, 9.35, 16.344], [10.159, 2.055, 23.725], [9.433, 8.481, 19.302], [8.405, 8.459, 23.303], [2.208, 0.777, 17.125], [8.41, 4.464, 21.725], [1.409, 1.739, 21.906], [1.401, 9.711, 21.718], [6.684, 6.313, 20.009], [6.658, 9.751, 23.674], [3.505, 0.823, 19.987], [4.911, 9.712, 21.719], [10.16, 4.497, 23.683], [0.723, 8.101, 19.902], [3.155, 2.052, 23.732], [7.668, 3.989, 15.606], [6.538, 8.508, 18.413], [4.901, 4.461, 21.726], [4.905, 3.204, 23.306], [4.636, 5.064, 14.94], [6.656, 4.498, 23.676], [9.779, 8.12, 15.192], [6.719, 3.856, 17.516], [4.15, 0.928, 15.777], [4.035, 8.097, 18.983], [8.404, 6.988, 21.914], [10.157, 0.62, 22.198], [6.655, 2.058, 23.728], [1.406, 8.455, 23.303], [6.655, 0.622, 22.2], [3.158, 7.305, 23.734], [10.155, 9.749, 23.673], [8.407, 1.739, 21.912], [3.337, 6.942, 16.048], [2.16, 3.049, 19.389], [1.408, 3.204, 23.304], [1.406, 4.46, 21.723], [6.66, 0.484, 20.008], [10.165, 8.33, 12.05], [10.45, 6.24, 15.604], [5.529, 5.969, 17.27], [5.903, 3.498, 14.491], [5.825, 0.034, 15.04], [0.978, 1.854, 12.857], [6.955, 6.831, 13.369], [4.134, 2.943, 20.071], [2.212, 5.059, 14.99], [3.947, 9.049, 11.937], [3.198, 5.584, 20.074], [2.909, 8.418, 13.657], [5.251, 4.108, 18.914], [7.165, 0.003, 13.218], [5.4, 2.61, 16.36], [0.561, 9.22, 16.459], [2.578, 8.546, 17.251], [8.953, 7.232, 13.384]]}, "structure_after_r2SCAN": {"cell_angstrom": [10.5, 10.5, 29.0], "elements": "O O Si O O O O O O Si Si O Si Si Si O O O Si O O O Si O O O Si Si O O Si O O O Si O Si O O Si O O O O O Si O Si O Si Si O O Si Si Si O O O O O Si O O O O Si Si O O O O Hf Hf O Hf O O Hf O Hf O O Hf Hf O Hf O Hf O O O O O O Hf O O O O O Hf O Hf O O Hf Hf O O Hf O O O O O O O O O Hf O O O O Hf O O Hf Hf Hf O O Hf O Hf Hf O O O O O Hf O O In O O In O O In In Ca O O In O Ca O O In O", "tags": "1000010001111101010001000001111010010001110111011001110010010001001010101112121211112221212222111111221111212121222121221211221211112222222211221111111111111111111", "positions_angstrom": [[5.627, 4.575, 10.217], [2.27, 1.735, 8.456], [4.449, 5.534, 6.258], [8.019, 7.15, 5.266], [8.524, 3.012, 6.49], [0.409, 4.627, 10.602], [5.318, 6.712, 5.517], [0.569, 9.319, 8.706], [6.514, 10.289, 7.756], [2.74, 0.736, 9.682], [3.676, 5.475, 11.737], [5.732, 8.558, 9.746], [1.199, 1.87, 14.334], [0.263, 0.952, 11.527], [6.81, 8.898, 8.573], [10.411, 0.658, 17.574], [5.598, 1.404, 5.893], [8.328, 9.039, 9.217], [6.651, 0.181, 6.158], [6.735, 7.722, 7.464], [9.37, 0.597, 7.909], [2.73, 1.952, 14.823], [8.494, 4.187, 7.603], [1.124, 5.967, 8.381], [9.398, 8.479, 6.957], [2.342, 7.92, 7.235], [1.857, 1.486, 6.868], [9.715, 3.619, 10.236], [3.854, 1.451, 10.651], [3.949, 3.844, 12.001], [0.753, -0.043, 16.381], [7.057, 4.287, 8.303], [0.61, 3.92, 17.381], [2.818, 5.676, 6.164], [5.484, 4.293, 8.648], [5.868, 7.114, 14.969], [4.62, 2.615, 6.391], [8.17, 0.663, 5.721], [8.886, 5.684, 7.187], [5.226, 8.159, 11.266], [9.69, 10.276, 11.877], [6.567, 8.426, 12.164], [1.88, 10.378, 6.636], [4.975, 6.53, 11.591], [9.927, 2.136, 10.797], [1.252, 5.895, 10.002], [4.791, 5.529, 7.854], [4.889, 6.01, 15.685], [4.929, 1.705, 13.261], [1.972, 9.331, 7.87], [1.638, 6.504, 6.915], [8.295, 4.17, 10.81], [0.415, 3.245, 14.698], [6.772, 3.987, 11.254], [9.27, 1.555, 6.586], [6.573, 7.714, 5.844], [0.725, 7.268, 10.595], [0.367, 1.914, 6.309], [4.869, 4.063, 5.658], [6.226, 2.452, 11.316], [4.868, 2.918, 7.992], [9.285, 6.987, 6.304], [3.149, 9.836, 8.862], [6.667, 4.623, 12.753], [9.59, 3.572, 8.631], [6.321, 9.27, 5.371], [4.613, 2.331, 11.794], [9.541, 9.507, 8.213], [1.461, 0.395, 10.597], [3.066, 2.214, 6.071], [2.816, 5.599, 10.369], [0.346, 6.641, 5.913], [4.946, 5.8, 19.009], [8.525, 0.445, 18.819], [8.368, 7.35, 16.474], [3.219, 0.062, 21.966], [7.95, -0.278, 17.14], [8.468, 9.154, 21.487], [5.165, 9.346, 19.121], [6.717, 6.749, 23.5], [1.537, 0.628, 18.959], [8.352, 4.862, 17.568], [10.375, 5.544, 19.894], [8.121, 6.744, 18.406], [10.218, 5.31, 21.977], [3.214, 3.936, 23.45], [8.472, 2.645, 23.073], [0.814, 8.26, 13.614], [4.97, 7.897, 23.071], [10.284, 0.296, 19.924], [1.47, 6.426, 21.684], [4.967, 1.18, 21.68], [4.969, 6.428, 21.682], [3.216, 9.186, 23.434], [1.76, 9.074, 18.783], [9.695, 4.245, 16.061], [3.263, 9.231, 15.19], [7.968, 2.24, 18.39], [4.911, 10.009, 17.298], [1.62, 6.48, 18.292], [10.217, 6.748, 23.5], [3.218, 5.309, 21.977], [2.851, 6.069, 13.005], [1.374, 4.533, 19.065], [8.272, 9.042, 14.596], [0.397, 0.598, 14.958], [6.718, 5.312, 21.974], [6.91, 8.953, 16.17], [10.222, 1.495, 23.493], [9.512, 7.989, 19.057], [8.468, 7.9, 23.072], [2.256, 0.366, 16.962], [8.473, 3.904, 21.494], [1.472, 1.18, 21.675], [1.464, 9.152, 21.486], [6.74, 5.832, 19.781], [6.721, 9.192, 23.443], [3.561, 0.316, 19.772], [4.974, 9.153, 21.488], [10.223, 3.938, 23.451], [0.78, 7.602, 19.704], [3.218, 1.492, 23.5], [7.767, 3.507, 15.438], [6.599, 8.083, 18.208], [4.964, 3.902, 21.494], [4.968, 2.645, 23.075], [4.633, 4.714, 14.769], [6.719, 3.939, 23.445], [9.81, 7.756, 15.017], [6.824, 3.402, 17.372], [4.23, 0.552, 15.639], [4.107, 7.626, 18.792], [8.467, 6.429, 21.683], [10.22, 0.061, 21.967], [6.718, 1.498, 23.496], [1.469, 7.896, 23.071], [6.718, 0.063, 21.968], [3.221, 6.746, 23.503], [10.218, 9.19, 23.442], [8.47, 1.18, 21.68], [3.371, 6.535, 15.945], [2.232, 2.563, 19.151], [1.471, 2.644, 23.073], [1.469, 3.9, 21.492], [6.722, -0.009, 19.798], [10.117, 8.233, 11.93], [10.49, 5.87, 15.374], [5.599, 5.548, 17.086], [5.959, 3.199, 14.382], [5.879, -0.303, 14.862], [1.063, 1.641, 12.74], [6.985, 6.686, 13.244], [4.196, 2.444, 19.851], [2.228, 4.764, 14.823], [3.919, 8.904, 11.822], [3.258, 5.065, 19.854], [2.867, 8.177, 13.474], [5.312, 3.638, 18.706], [7.28, -0.155, 13.132], [5.468, 2.217, 16.214], [0.59, 8.832, 16.282], [2.635, 8.135, 17.081], [9.004, 6.927, 13.141]]}, "run_times": ["melt and quench of 2 cells with the learned potential PET-MAD, 64 runs (163 atoms): 2,152 to 5,158 s each on 4 vCPUs (AMD EPYC, Intel Xeon).", "r²SCAN relaxation, 127 runs (163 atoms): 127 to 1,056 s each on 16 vCPUs (AMD EPYC, Intel Xeon).", "HSE06 single point, 4 runs (163 atoms): 449 to 488 s each on 16 vCPUs (AMD EPYC)."]}